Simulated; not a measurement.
{"formula": "Sc2Te3", "space_group": "Immm", "property": "band gap", "method": {"name": "HSE06, without phonons or spin–orbit coupling, but for the values that name the coupling", "program": "dft", "known_error": "In our tests on 27 semiconductors to which it gave under 1 eV, HSE06 missed the measured gap by 0.2 eV on average."}, "notes": ["The change that spin–orbit coupling makes to the gap is from HSE06 made self-consistent with it.", "The gap with the coupling is the one to compare with measurement.", "In our tests on 16 gaps under 4 eV, HSE06 with the coupling was 0.2 eV narrower than measured on average, and it can be 1 eV narrower in an ionic crystal.", "Coordinates of k are in the reciprocal axes of the conventional cell."], "values": {"band_gap_eV": 0.58, "gap_type": "indirect", "valence_top_at": "Γ", "conduction_bottom_at": "zone-boundary point k = (0, 0, 1)", "least_direct_gap_eV": 1.34, "least_direct_gap_at": "Γ", "band_gap_with_spin_orbit_eV": 0.29, "least_direct_gap_with_spin_orbit_eV": 1.04}, "structure": {"cell": {"a": 4.085, "b": 5.829, "c": 12.594}, "sites": [["Sc", "4i", 0, 0, 0.1639], ["Te", "2b", 0, 0.5, 0.5], ["Te", "4j", 0.5, 0, 0.3276]], "relaxed_in": "r²SCAN+rVV10", "starting_structure": "a calculated one from the Alexandria database"}, "ground_state": {"method": "r²SCAN+rVV10", "program": "dft", "energy_above_hull_meV_per_atom": 36, "band_gap_eV": 0.24, "band_gap_with_spin_orbit_eV": 0.0, "magnetic_order": "none"}, "notes_on_the_results": {"notes": ["The remaining notes are on the crystal's structure and ground state.", "The crystal lies 36 meV per atom above another structure of this formula, a measured one (COD 9008008) in space group Fddd."]}, "run_times": {"this_property": ["HSE06 single point with band energies (5 atoms, 135 k-points, bands at 4 k-points): 19 s on 16 vCPUs (AMD EPYC).", "HSE06 single point (5 atoms, 32 k-points): 6 s on 16 vCPUs (AMD EPYC).", "HSE06+SOC single point (5 atoms, 32 k-points): 31 s on 16 vCPUs (AMD EPYC).", "Together these used 15 vCPU-minutes."]}}